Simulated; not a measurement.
{"formula": "RbNaCoI4", "space_group": "P2_1/m", "property": "altermagnetism and spin splitting", "method": {"name": "r²SCAN+U+rVV10 (U = 2.3 eV on Co)", "program": "dft", "known_error": "Its classing of a given order agreed with a second analysis for all 137 antiferromagnets in our tests, so it is as sure as the calculated order and structure."}, "notes": ["These values belong to the calculated collinear order, which may well not be the real one, and another order would have others.", "In the calculated order, spins are opposed in half of the Co–Co pairs at 6.06 Å and in half at 6.72 Å. The real crystal's pattern can be another.", "The values leave out spin–orbit coupling.", "The remaining notes are on the crystal's structure and ground state.", "In our tests on five chlorides and bromides, the gap in r²SCAN with a U was up to 1.5 eV too narrow.", "With spin–orbit coupling a gap in r²SCAN+U+rVV10 is usually too narrow, so it needn't be nearer the real one than the gap without.", "r²SCAN+U+rVV10 can choose the wrong magnetic order, or give one to a crystal that really has none."], "caution": "The crystal's structure or ground state is in some doubt; see the notes after the results.", "values": {"is_altermagnet": false, "largest_spin_moment_within_a_sphere_μB": 2.58}, "structure": {"cell": {"a": 7.419, "b": 7.995, "c": 9.608, "beta": 107.83}, "sites": [["Rb", "2e", 0.2318, 0.25, 0.0568], ["Na", "2e", 0.2324, 0.25, 0.5604], ["Co", "2e", 0.7834, 0.25, 0.6801], ["I", "2e", 0.5563, 0.25, 0.4153], ["I", "2e", 0.598, 0.25, 0.8714], ["I", "4f", 0.0148, -0.0042, 0.7247]], "relaxed_in": "r²SCAN+U+rVV10 (U = 2.3 eV on Co)", "starting_structure": "a calculated one from the Alexandria database"}, "ground_state": {"method": "r²SCAN+U+rVV10", "program": "dft", "energy_above_hull_meV_per_atom": 21, "magnetic_order": "antiferromagnetic"}, "notes_on_the_results": {"notes": ["It isn't an altermagnet, since a translation takes one spin's atoms to the other's, which makes the two spins' bands the same at every k-point. None of the orders that were searched is one.", "The remaining notes are on the crystal's structure and ground state.", "The ground state's band edges weren't searched for again with spin–orbit coupling, so its gap with that may be too wide."]}}